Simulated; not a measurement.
{"material": "amorphous Ga₀.₅Mg₀.₅O₀.₉₁N₀.₂₃ on 4H-SiC", "family": "amorphous insulators on GaN and silicon carbide", "design": {"channel": "4H-SiC", "host": "Ga", "guest": "Mg", "share": 0.5, "nitrogen": 0.2}, "what": "one cell of amorphous Ga₀.₅Mg₀.₅O₀.₉₁N₀.₂₃", "formula": "Ga30Mg30N14O54", "method": "Quenched from the melt with the learned potential PET-MAD, which also gave the vibrations, and relaxed with its cell in r²SCAN (our DFT code). The gap with vibrations is from one snapshot, so its difference from the gap at rest is noisy. A gap is at Γ. It passes over one filled level for every 20 anions, and up to as many empty ones that are spread over fewer than ten atoms. The optical permittivity is from r²SCAN in VASP.", "check_against_measurements": {"summary": "Barriers for holes were compared with 18 photoemission values from three groups, mostly of simple oxides on GaN. A change of insulator within one group's values was 0.63 eV off, against 1.03 eV for predicting no change, but among the metal oxides alone it was hardly better than predicting no change. Barriers for electrons failed the same check (1.6 eV off, no better than no change), and oxynitrides, the interface's own dipole and the other properties are unchecked.", "properties": {"barrier for holes": {"bar": "missed, with an error in a change of 0.63 eV, where 0.5 was allowed and predicting no change gives 1.03", "least_change_taken_as_resolved": "0.65 eV"}}, "failed": {"barrier for electrons": "an error in a change of 1.63 eV, against a bar of 0.50 and 1.60 for predicting no change"}}, "known_limit": "Against 12 measured cases on GaN and SiC, ten of this method's conduction edges were within about 0.8 eV, as often high as low. MgO's was about 3 eV too low, and that of an oxide of Al and Ti 1.5 eV too high. So a change in the barrier for electrons between insulators was no better than predicting none.", "caveats": ["By our own rule, a cell is partly crystallised if its cations' strongest Bragg peak is over half a perfect crystal's. Glassy ones have 0.15 to 0.4 of it, and some lie between.", "The hybrid's gaps of these glasses can miss those of real films by about 2 eV either way. Silica's is 9.9 eV against a measured 8.9 (Afanas'ev and Stesmans, 2000), and MgO's barriers on GaN are 2.3 eV for holes and 0.1 for electrons, against a measured 1.2 and 2.8 (Supardan and colleagues, 2019)."], "quench_ps": 14.7, "partly_crystallised": false, "density_g_cm3": 4.027, "optical_permittivity_zz": 3.519, "gap_ev": {"r2scan": 2.086, "hse06": 3.001, "dielectric_dependent_pbe0": 4.018, "dielectric_dependent_pbe0_with_vibrations": 3.814}, "cations": {"Ga": {"anions_around": 4.1, "median_bond_angstrom": 1.888}, "Mg": {"anions_around": 4.4, "median_bond_angstrom": 2.026}}, "largest_force_left_ev_angstrom": 0.036, "structure_from_learned_potential": {"lattice_angstrom": [[11.707, 0.0, 0.0], [0.0, 11.707, 0.0], [0.0, 0.0, 11.707]], "sites_fractional": [["O", 0.5167, 0.0822, 0.1123], ["O", 0.847, 0.9076, 0.4661], ["O", 0.5251, 0.471, 0.1744], ["O", 0.5878, 0.3343, 0.6805], ["Ga", 0.8968, 0.7598, 0.4357], ["O", 0.0495, 0.7525, 0.4], ["Mg", 0.2647, 0.8306, 0.765], ["Ga", 0.3481, 0.0494, 0.7023], ["Ga", 0.2774, 0.8819, 0.2068], ["O", 0.4439, 0.1512, 0.6358], ["Mg", 0.6963, 0.936, 0.3771], ["O", 0.9718, 0.3503, 0.3847], ["Mg", 0.4694, 0.5417, 0.3119], ["Ga", 0.8035, 0.4842, 0.0469], ["O", 0.8163, 0.6104, 0.4226], ["Ga", 0.0857, 0.0163, 0.8335], ["O", 0.3557, 0.8651, 0.0565], ["O", 0.2461, 0.9128, 0.3729], ["O", 0.5997, 0.6469, 0.3171], ["Ga", 0.4796, 0.0861, 0.4914], ["O", 0.7253, 0.6277, 0.0472], ["Mg", 0.7058, 0.1951, 0.4051], ["O", 0.6909, 0.9372, 0.2084], ["Ga", 0.2155, 0.2219, 0.8504], ["O", 0.8239, 0.3168, 0.8236], ["Mg", 0.4996, 0.3623, 0.82], ["Ga", 0.6497, 0.3701, 0.1776], ["Mg", 0.591, 0.1397, 0.7205], ["Mg", 0.5269, 0.4554, 0.5914], ["N", 0.1827, 0.5391, 0.502], ["O", 0.7816, 0.473, 0.2126], ["Ga", 0.2931, 0.966, 0.952], ["Ga", 0.7415, 0.3203, 0.6867], ["O", 0.5691, 0.2126, 0.8788], ["O", 0.6545, 0.5688, 0.5925], ["Mg", 0.9742, 0.4123, 0.8311], ["O", 0.8774, 0.8708, 0.0113], ["Ga", 0.4825, 0.1807, 0.2393], ["Mg", 0.9075, 0.4893, 0.3193], ["O", 0.245, 0.306, 0.5849], ["O", 0.2362, 0.049, 0.1985], ["N", 0.6304, 0.0611, 0.4757], ["O", 0.4036, 0.9408, 0.5664], ["Ga", 0.5493, 0.8653, 0.6045], ["O", 0.7579, 0.161, 0.6851], ["Mg", 0.5614, 0.5327, 0.0075], ["Mg", 0.2599, 0.4579, 0.9277], ["N", 0.8044, 0.1461, 0.0167], ["O", 0.2804, 0.1305, 0.973], ["Mg", 0.7663, 0.0297, 0.5815], ["N", 0.3921, 0.9541, 0.8215], ["Mg", 0.0462, 0.8196, 0.9905], ["O", 0.3946, 0.2764, 0.1362], ["Ga", 0.8793, 0.0202, 0.9537], ["O", 0.3128, 0.5368, 0.2534], ["Ga", 0.1412, 0.185, 0.5898], ["Ga", 0.6665, 0.6584, 0.4651], ["Mg", 0.7468, 0.7728, 0.959], ["N", 0.6366, 0.2348, 0.2566], ["O", 0.7625, 0.7344, 0.7993], ["O", 0.934, 0.6931, 0.5927], ["N", 0.6782, 0.3884, 0.0163], ["N", 0.3873, 0.7087, 0.4472], ["O", 0.5455, 0.5311, 0.835], ["Ga", 0.9154, 0.2747, 0.5092], ["Ga", 0.0507, 0.717, 0.2449], ["O", 0.7975, 0.3729, 0.548], ["O", 0.0034, 0.2542, 0.636], ["Ga", 0.3408, 0.5759, 0.5069], ["Mg", 0.9787, 0.2294, 0.0274], ["O", 0.4381, 0.4504, 0.4498], ["N", 0.0549, 0.5484, 0.2435], ["O", 0.3832, 0.5431, 0.0131], ["Mg", 0.3347, 0.3109, 0.4397], ["Mg", 0.7412, 0.6415, 0.2194], ["O", 0.6186, 0.9634, 0.7108], ["Ga", 0.1793, 0.4976, 0.3377], ["Ga", 0.5007, 0.7771, 0.3619], ["Ga", 0.8971, 0.6813, 0.7485], ["N", 0.3908, 0.154, 0.3751], ["O", 0.2136, 0.3409, 0.326], ["O", 0.4409, 0.8609, 0.2499], ["O", 0.8547, 0.1407, 0.4603], ["Mg", 0.9138, 0.1835, 0.7612], ["O", 0.8855, 0.5233, 0.7391], ["O", 0.0324, 0.062, 0.9939], ["Ga", 0.2503, 0.0706, 0.3589], ["Mg", 0.4457, 0.1815, 0.9939], ["O", 0.952, 0.4344, 0.0134], ["Ga", 0.0833, 0.4872, 0.0975], ["Mg", 0.0981, 0.6899, 0.5438], ["O", 0.9486, 0.995, 0.2469], ["N", 0.6189, 0.8102, 0.4724], ["Mg", 0.0725, 0.0358, 0.155], ["Mg", 0.2327, 0.2183, 0.1231], ["O", 0.0667, 0.2133, 0.1741], ["N", 0.1458, 0.7982, 0.1439], ["O", 0.3362, 0.3262, 0.8572], ["O", 0.6014, 0.8547, 0.9679], ["N", 0.1929, 0.1067, 0.7276], ["O", 0.1434, 0.4835, 0.7778], ["O", 0.2831, 0.6852, 0.8439], ["O", 0.9317, 0.0231, 0.7971], ["O", 0.2069, 0.7927, 0.6156], ["Ga", 0.1358, 0.6309, 0.8415], ["Ga", 0.0825, 0.2524, 0.3263], ["Ga", 0.7165, 0.2544, 0.9381], ["O", 0.2064, 0.3852, 0.0731], ["Mg", 0.2806, 0.6991, 0.0337], ["N", 0.1151, 0.1284, 0.4352], ["Mg", 0.5273, 0.9117, 0.1136], ["O", 0.3701, 0.5168, 0.6576], ["O", 0.0618, 0.2651, 0.8752], ["N", 0.1639, 0.8943, 0.8884], ["O", 0.0108, 0.7184, 0.8476], ["O", 0.8786, 0.7406, 0.2501], ["Ga", 0.2987, 0.8325, 0.4959], ["Ga", 0.2138, 0.4487, 0.6372], ["O", 0.5161, 0.7557, 0.7262], ["Mg", 0.4181, 0.622, 0.7794], ["Ga", 0.5379, 0.888, 0.8323], ["Mg", 0.9628, 0.0228, 0.404], ["Ga", 0.3605, 0.4377, 0.1367], ["Mg", 0.6893, 0.0976, 0.1459], ["Mg", 0.8354, 0.5359, 0.5804], ["Mg", 0.6442, 0.6362, 0.7484], ["Mg", 0.8488, 0.8892, 0.1799], ["O", 0.1495, 0.588, 0.9933]]}, "structure_after_r2scan": {"lattice_angstrom": [[11.59, 0.053, 0.024], [0.053, 11.827, -0.09], [0.024, -0.09, 11.675]], "sites_fractional": [["O", 0.5178, 0.0822, 0.111], ["O", 0.8501, 0.9081, 0.4655], ["O", 0.5235, 0.4704, 0.1762], ["O", 0.5843, 0.3342, 0.6764], ["Ga", 0.8989, 0.7601, 0.4366], ["O", 0.0534, 0.7507, 0.4007], ["Mg", 0.2648, 0.8287, 0.7676], ["Ga", 0.3475, 0.0451, 0.7022], ["Ga", 0.2758, 0.881, 0.2058], ["O", 0.4424, 0.1475, 0.6379], ["Mg", 0.6959, 0.9347, 0.3777], ["O", 0.9709, 0.3515, 0.3865], ["Mg", 0.4667, 0.5456, 0.312], ["Ga", 0.8017, 0.4829, 0.047], ["O", 0.8193, 0.6104, 0.4225], ["Ga", 0.0864, 0.0171, 0.8319], ["O", 0.3564, 0.8668, 0.0566], ["O", 0.2445, 0.915, 0.3727], ["O", 0.6002, 0.6472, 0.3161], ["Ga", 0.479, 0.0851, 0.4916], ["O", 0.7275, 0.6279, 0.047], ["Mg", 0.7051, 0.1923, 0.4059], ["O", 0.692, 0.9393, 0.2088], ["Ga", 0.2152, 0.2206, 0.8487], ["O", 0.8218, 0.3191, 0.8224], ["Mg", 0.4972, 0.3613, 0.8175], ["Ga", 0.6493, 0.3698, 0.1794], ["Mg", 0.5908, 0.1356, 0.72], ["Mg", 0.5285, 0.4572, 0.5897], ["N", 0.1823, 0.5386, 0.5031], ["O", 0.7808, 0.4735, 0.2128], ["Ga", 0.2933, 0.967, 0.9535], ["Ga", 0.7388, 0.3179, 0.6856], ["O", 0.5683, 0.2133, 0.8765], ["O", 0.655, 0.5705, 0.5916], ["Mg", 0.973, 0.4119, 0.8288], ["O", 0.8786, 0.8741, 0.0112], ["Ga", 0.4829, 0.181, 0.2389], ["Mg", 0.9063, 0.4878, 0.3207], ["O", 0.2462, 0.3065, 0.5844], ["O", 0.2356, 0.0486, 0.1973], ["N", 0.6316, 0.0602, 0.4765], ["O", 0.4027, 0.9397, 0.5652], ["Ga", 0.5483, 0.8635, 0.606], ["O", 0.7579, 0.1605, 0.6852], ["Mg", 0.561, 0.5296, 0.0076], ["Mg", 0.2573, 0.4545, 0.9281], ["N", 0.8031, 0.1477, 0.0147], ["O", 0.2801, 0.1321, 0.9722], ["Mg", 0.7692, 0.0287, 0.5814], ["N", 0.3929, 0.9543, 0.8224], ["Mg", 0.0475, 0.8207, 0.9912], ["O", 0.3961, 0.2762, 0.1358], ["Ga", 0.8795, 0.0214, 0.9524], ["O", 0.3099, 0.5366, 0.2524], ["Ga", 0.1427, 0.1866, 0.5902], ["Ga", 0.6681, 0.6589, 0.4645], ["Mg", 0.7487, 0.7729, 0.9611], ["N", 0.6378, 0.2354, 0.257], ["O", 0.7613, 0.7353, 0.8005], ["O", 0.9337, 0.6947, 0.5935], ["N", 0.6762, 0.3878, 0.0175], ["N", 0.3837, 0.7078, 0.4424], ["O", 0.5469, 0.5301, 0.8344], ["Ga", 0.9155, 0.2749, 0.5095], ["Ga", 0.0527, 0.7137, 0.245], ["O", 0.7961, 0.3731, 0.5496], ["O", 0.0032, 0.2561, 0.637], ["Ga", 0.3409, 0.5778, 0.5082], ["Mg", 0.9772, 0.2323, 0.0259], ["O", 0.4389, 0.4523, 0.4482], ["N", 0.0524, 0.5472, 0.2446], ["O", 0.3825, 0.5389, 0.0122], ["Mg", 0.3366, 0.3123, 0.4388], ["Mg", 0.7431, 0.6414, 0.2193], ["O", 0.6199, 0.9612, 0.7112], ["Ga", 0.178, 0.4973, 0.3388], ["Ga", 0.5007, 0.7769, 0.3622], ["Ga", 0.8978, 0.6822, 0.7491], ["N", 0.3913, 0.1543, 0.375], ["O", 0.2145, 0.3418, 0.3262], ["O", 0.4418, 0.8608, 0.251], ["O", 0.8564, 0.1414, 0.4603], ["Mg", 0.9147, 0.1846, 0.7623], ["O", 0.8862, 0.5255, 0.7393], ["O", 0.0318, 0.0668, 0.992], ["Ga", 0.2509, 0.0708, 0.3579], ["Mg", 0.447, 0.1792, 0.9928], ["O", 0.951, 0.4321, 0.0129], ["Ga", 0.0818, 0.4851, 0.0983], ["Mg", 0.0988, 0.6893, 0.5455], ["O", 0.952, 0.9955, 0.2458], ["N", 0.6196, 0.8095, 0.473], ["Mg", 0.0708, 0.0455, 0.1532], ["Mg", 0.2333, 0.2201, 0.1225], ["O", 0.0655, 0.2168, 0.1741], ["N", 0.1498, 0.7903, 0.1432], ["O", 0.3335, 0.3256, 0.8536], ["O", 0.6029, 0.856, 0.9694], ["N", 0.1921, 0.1055, 0.726], ["O", 0.1423, 0.4831, 0.7774], ["O", 0.2816, 0.6858, 0.8474], ["O", 0.9309, 0.0243, 0.7947], ["O", 0.2072, 0.7934, 0.6161], ["Ga", 0.1348, 0.628, 0.8438], ["Ga", 0.0834, 0.2542, 0.3277], ["Ga", 0.7156, 0.2556, 0.9371], ["O", 0.2062, 0.3835, 0.0732], ["Mg", 0.2794, 0.6951, 0.036], ["N", 0.1153, 0.1315, 0.4346], ["Mg", 0.5274, 0.9133, 0.1149], ["O", 0.3702, 0.5187, 0.6583], ["O", 0.0604, 0.2658, 0.8733], ["N", 0.163, 0.8967, 0.8899], ["O", 0.0111, 0.7186, 0.8499], ["O", 0.8788, 0.7426, 0.2509], ["Ga", 0.2963, 0.833, 0.4938], ["Ga", 0.2141, 0.4487, 0.6365], ["O", 0.5155, 0.7549, 0.7274], ["Mg", 0.4181, 0.6223, 0.7819], ["Ga", 0.5396, 0.8875, 0.8334], ["Mg", 0.9658, 0.0235, 0.4035], ["Ga", 0.3605, 0.4364, 0.1368], ["Mg", 0.6908, 0.0976, 0.1451], ["Mg", 0.8354, 0.5347, 0.5803], ["Mg", 0.6452, 0.6351, 0.7498], ["Mg", 0.8514, 0.8899, 0.1808], ["O", 0.1473, 0.5838, 0.9941]]}, "run_times": ["r²SCAN and HSE06 on the channel's crystal in our DFT code (8 atoms): 8 s on 16 vCPUs (Intel Xeon).", "melt, quench and vibrations of the glass with PET-MAD, 6 runs (128 atoms): 1,529 to 3,275 s each on 4 vCPUs (AMD EPYC, Intel Xeon).", "r²SCAN relaxation of the glass in our DFT code, 6 runs (128 atoms): 129 to 700 s each on 16 vCPUs (AMD EPYC, Intel Xeon).", "levels of the glass in our DFT code, once with HSE06 and twice with dielectric-dependent PBE0, 6 runs (128 atoms): 369 to 1,504 s each on 16 vCPUs (AMD EPYC, Intel Xeon).", "melt and quench of the insulator on the channel with PET-MAD, 10 runs (303 atoms): 773 to 2,758 s each on 16 vCPUs (AMD EPYC, Intel Xeon).", "r²SCAN relaxation of the stack in our DFT code, 10 runs (399 atoms): 201 to 541 s each on 16 vCPUs (AMD EPYC, Intel Xeon)."]}